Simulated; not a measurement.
{"material": "amorphous SiO₂/largely crystalline HfO₂ with an oxide layer of 75% Ge and 25% Ca", "family": "dipole layers between amorphous silica and largely crystalline hafnia", "design": {"dopant": "Ge", "codopant": "Ca", "share": 25}, "added_cations_1e14_per_cm2": {"Ca": 1.81, "Ge": 5.44}, "method": "Learned potentials made this structure. NEP89 quenched the two films, and PET-MAD relaxed them, and then, with every mass set to 25 u, melted the middle of the stack at 5000 K, held it at 3200 K for 4.5 ps, cooled it to 1400 K in 9 ps and then to 100 K, and relaxed it. r²SCAN at 500 eV (PAW, Γ point, dipole correction) then relaxed it for up to 12 steps, towards 0.12 eV/Å. Atoms tagged 0 stayed where the potentials put them, and those tagged 2 moved as one body. The undoped stacks' and crystalline oxides' values were calculated beforehand in the DFT code, with the same PAW files. A threshold shift is the vacuum step of a blank, which is the same stack with a layer of HfO₂, less this stack's.", "check_against_measurements": "This method missed its check: for six elements, differences between mean shifts were 0.32 V off, where 0.25 was allowed and predicting no change gives 0.44. That supports a large change's direction, and not its size. The other quantities are unchecked. No measured shift was compared for Ca. No measured shift was compared for Ge.", "limits": "There is no silicon channel, gate metal or fixed charge, and the layer was put at the interface by hand. The potentials have no explicit long-range electrostatics. PET-MAD's energies favour large dipoles more than r²SCAN's do, so it probably exaggerates differences between layers. The slab's free faces can set its gap. The melt's height is fixed by an assumed volume for each oxide, which the added thickness mostly repeats.", "note": "This is one small glass. Its step scatters from glass to glass by 0.6 to 1.2 V, depending on the layer, so only the mean of many is a prediction. A state's shares are as the DFT code divides it among the atoms, and another division would give other shares.", "zero_of_the_shifts": "The blank only adds HfO₂ to HfO₂, which should shift nothing, yet its vacuum step lies 0.26 ± 0.05 V from that of the stack with no layer, for an unknown cause. So the zero of these shifts is unsure by about that much, and those from the blank were mostly more negative than the measured ones. This layer's mean shift is negative from the blank and positive from the stack with no layer, so the calculation doesn't show which way it moves a threshold.", "threshold_shift_of_all_cells_V": {"mean": -0.26, "standard_error": 0.087, "cells": 128, "mean_from_the_stack_with_no_layer": 0.005}, "r2SCAN": {"vacuum_step_hafnia_less_silica_eV": 0.076, "slab_gap_eV": 3.392, "highest_filled_state_shares": {"O": 0.95, "Si": 0.0, "Hf": 0.05, "Ge": 0.0, "Ca": 0.0}, "lowest_empty_state_shares": {"O": 0.61, "Si": 0.05, "Hf": 0.06, "Ge": 0.27, "Ca": 0.01}, "threshold_shift_V": -1.917, "largest_force_left_eV_per_angstrom": 0.082, "dopants": {"Ca": {"effective_coordination_number": 4.74, "oxygen_bond_angstrom": 2.381, "share_of_its_oxygens_on_Si": 0.5, "share_of_its_oxygens_on_Hf": 0.7}, "Ge": {"effective_coordination_number": 4.02, "oxygen_bond_angstrom": 1.766, "share_of_its_oxygens_on_Si": 0.39, "share_of_its_oxygens_on_Hf": 0.57}}, "Si_O_Si_bridges": 39, "oxygens_on_one_Si": 18, "O_O_bonds": 0}, "structure_from_the_learned_potentials": {"cell_angstrom": [10.5, 10.5, 29.0], "elements": "O Si O Si O O Si Si O Si O Si O O O O Si O O O O Si Si O O O Si O O O O O Si O O O O Si O O O O Si O O Si Si Si O O O Si O O Si O O O O O O Si Si O O O O O Si Si Si Si O Hf O O Hf O O O Hf Hf O O O Hf O Hf O Hf O O Hf O O O O Hf O O O O O Hf Hf O O Hf Hf O O Hf Hf O Hf O O Hf O O O O O O O O Hf O Hf O Hf O O O O O O Hf O O O Hf Hf Hf O O O Ge O Ge O Ge Ca Ge O Ca O O O Ge O O O O Ge O", "tags": "0011100001111100010101111001100101010111011010111111001101100000000000111122222221121211112122221211111121212222222221211112222111221212111121111111111111111111111111", "positions_angstrom": [[10.264, 2.8, 5.329], [2.263, 7.018, 6.873], [1.885, 2.417, 10.01], [6.398, 0.149, 12.296], [3.374, 6.349, 10.773], [3.798, 2.827, 8.118], [10.419, 5.594, 7.369], [8.931, 3.667, 5.838], [3.517, 6.931, 5.87], [7.276, 5.966, 16.978], [4.141, 1.002, 9.932], [3.475, 2.469, 9.652], [4.607, 4.93, 12.728], [4.183, 8.815, 9.844], [2.628, 7.058, 8.454], [5.298, 7.05, 7.694], [6.586, 6.3, 8.286], [7.778, 10.201, 13.034], [7.691, 7.498, 8.351], [8.733, 6.722, 10.571], [1.378, 5.684, 6.69], [8.21, 0.46, 14.406], [4.31, 8.868, 13.746], [9.555, 2.446, 9.925], [0.466, 0.333, 10.693], [4.754, 1.205, 6.177], [3.985, 2.627, 6.514], [6.28, 10.249, 10.742], [0.994, 0.086, 13.173], [5.816, 10.239, 8.147], [1.142, 0.468, 5.959], [7.162, 6.203, 15.422], [9.658, 3.0, 8.399], [10.162, 8.943, 17.716], [2.437, 2.69, 5.965], [9.45, 2.514, 16.452], [10.167, 6.987, 8.145], [7.254, 6.31, 11.169], [4.046, 3.727, 10.479], [4.979, 7.643, 14.483], [7.506, 3.908, 5.051], [1.611, 8.415, 10.428], [5.07, 10.173, 9.647], [3.308, 9.922, 7.269], [0.247, 2.532, 12.122], [5.055, 7.336, 6.107], [0.57, 9.496, 9.814], [9.052, 7.529, 9.206], [6.411, 5.824, 9.826], [6.98, 1.259, 15.178], [9.554, 8.971, 9.695], [3.54, 4.901, 11.496], [1.452, 8.335, 6.365], [1.031, 9.946, 8.366], [3.001, 7.672, 9.914], [3.142, 9.684, 14.698], [5.306, 8.948, 5.883], [2.282, 4.404, 12.379], [7.514, 5.101, 12.192], [5.923, 6.235, 5.241], [10.247, 4.506, 8.551], [1.723, 9.815, 6.944], [6.281, 4.722, 5.812], [6.855, 5.044, 7.302], [4.933, 3.802, 5.884], [8.547, 2.899, 7.22], [9.44, 5.187, 6.147], [0.447, 2.175, 7.814], [0.943, 2.064, 6.244], [4.836, 10.209, 6.842], [9.579, 7.451, 17.612], [0.495, 1.926, 10.632], [0.828, 1.737, 18.703], [2.826, 9.639, 16.854], [0.719, 6.42, 23.885], [0.714, 8.861, 23.947], [9.468, 2.473, 23.524], [2.465, 6.469, 21.927], [4.214, 6.418, 23.884], [2.466, 1.221, 21.943], [2.465, 7.715, 23.516], [9.565, 4.803, 19.329], [3.598, 2.626, 19.43], [9.465, 9.194, 22.134], [2.228, 7.689, 16.166], [5.968, 2.473, 23.524], [4.2, 10.432, 20.326], [6.007, 10.144, 19.609], [2.265, 9.426, 18.725], [2.534, 4.445, 19.038], [5.962, 6.473, 21.926], [7.974, 7.289, 17.666], [0.718, 5.056, 22.408], [2.466, 3.939, 22.127], [7.716, 8.861, 23.949], [0.716, 3.618, 23.943], [3.455, 0.908, 17.558], [9.466, 7.717, 23.517], [0.902, 0.424, 16.301], [5.896, 8.19, 19.489], [6.044, 1.24, 18.369], [9.998, 6.762, 16.207], [2.945, 3.457, 17.187], [3.071, 4.147, 14.233], [4.216, 10.308, 22.425], [8.694, 0.603, 17.934], [9.468, 6.469, 21.93], [7.695, 2.542, 17.463], [7.717, 10.309, 22.427], [5.967, 3.944, 22.13], [7.717, 1.176, 23.902], [2.466, 2.471, 23.525], [0.716, 10.308, 22.425], [9.47, 3.939, 22.125], [7.719, 5.055, 22.406], [0.719, 1.174, 23.901], [4.214, 8.86, 23.945], [9.53, 1.034, 19.81], [4.217, 1.174, 23.9], [4.489, 8.653, 17.023], [4.257, 5.22, 20.224], [6.43, 7.256, 12.184], [0.646, 10.432, 20.383], [5.967, 9.198, 22.137], [7.72, 3.618, 23.939], [5.966, 1.225, 21.943], [5.965, 7.716, 23.516], [7.854, 10.438, 20.319], [4.106, 6.738, 16.639], [8.109, 4.665, 17.546], [4.216, 5.055, 22.408], [2.465, 9.194, 22.134], [7.696, 5.344, 20.196], [9.467, 1.22, 21.944], [1.529, 5.227, 15.015], [7.714, 6.421, 23.88], [4.366, 5.338, 15.212], [2.435, 0.752, 19.647], [0.89, 4.874, 20.293], [5.785, 5.984, 17.712], [4.215, 3.616, 23.941], [0.898, 2.669, 16.842], [6.114, 5.868, 13.76], [5.933, 6.276, 19.819], [8.738, 2.841, 19.29], [3.15, 8.483, 12.616], [1.466, 2.616, 14.731], [1.81, 9.132, 13.56], [5.201, 10.059, 13.176], [9.82, 10.379, 16.792], [5.765, 3.2, 16.958], [0.516, 1.672, 13.652], [1.668, 7.588, 19.881], [4.472, 2.358, 17.812], [0.565, 4.29, 17.94], [8.331, 3.169, 12.398], [9.272, 1.624, 13.95], [2.939, 6.197, 18.217], [6.377, 1.782, 12.538], [0.973, 6.8, 15.317], [6.844, 3.859, 14.222], [4.224, 2.443, 14.411], [8.891, 9.901, 15.394], [0.653, 7.912, 13.956], [5.92, 2.429, 14.236], [10.178, 6.728, 18.912]]}, "structure_after_r2SCAN": {"cell_angstrom": [10.5, 10.5, 29.0], "elements": "O Si O Si O O Si Si O Si O Si O O O O Si O O O O Si Si O O O Si O O O O O Si O O O O Si O O O O Si O O Si Si Si O O O Si O O Si O O O O O O Si Si O O O O O Si Si Si Si O Hf O O Hf O O O Hf Hf O O O Hf O Hf O Hf O O Hf O O O O Hf O O O O O Hf Hf O O Hf Hf O O Hf Hf O Hf O O Hf O O O O O O O O Hf O Hf O Hf O O O O O O Hf O O O Hf Hf Hf O O O Ge O Ge O Ge Ca Ge O Ca O O O Ge O O O O Ge O", "tags": "0011100001111100010101111001100101010111011010111111001101100000000000111122222221121211112122221211111121212222222221211112222111221212111121111111111111111111111111", "positions_angstrom": [[10.264, 2.8, 5.329], [2.263, 7.018, 6.873], [1.941, 2.364, 10.011], [6.516, -0.069, 12.321], [3.396, 6.296, 10.757], [3.798, 2.827, 8.118], [10.419, 5.594, 7.369], [8.931, 3.667, 5.838], [3.517, 6.931, 5.87], [7.489, 5.673, 17.04], [4.212, 0.976, 9.939], [3.531, 2.436, 9.657], [4.673, 4.885, 12.722], [4.214, 8.776, 9.846], [2.628, 7.058, 8.454], [5.298, 7.05, 7.694], [6.586, 6.3, 8.286], [7.918, 9.982, 13.029], [7.691, 7.498, 8.351], [8.755, 6.647, 10.545], [1.378, 5.684, 6.69], [8.366, 0.241, 14.404], [4.429, 8.627, 13.781], [9.608, 2.439, 9.933], [0.476, 0.304, 10.705], [4.754, 1.205, 6.177], [3.985, 2.627, 6.514], [6.339, 10.12, 10.742], [1.203, -0.011, 13.171], [5.816, 10.239, 8.147], [1.142, 0.468, 5.959], [7.291, 5.937, 15.489], [9.658, 3.0, 8.399], [10.41, 8.656, 17.621], [2.437, 2.69, 5.965], [9.714, 2.116, 16.544], [10.167, 6.987, 8.145], [7.301, 6.197, 11.173], [4.131, 3.687, 10.469], [5.079, 7.387, 14.512], [7.506, 3.908, 5.051], [1.647, 8.4, 10.433], [5.114, 10.13, 9.664], [3.308, 9.922, 7.269], [0.331, 2.45, 12.152], [5.055, 7.336, 6.107], [0.592, 9.472, 9.822], [9.054, 7.507, 9.215], [6.416, 5.811, 9.82], [7.119, 0.998, 15.174], [9.577, 8.933, 9.721], [3.603, 4.852, 11.49], [1.452, 8.335, 6.365], [1.031, 9.946, 8.366], [3.025, 7.639, 9.925], [3.324, 9.468, 14.79], [5.306, 8.948, 5.883], [2.372, 4.286, 12.36], [7.561, 4.927, 12.112], [5.923, 6.235, 5.241], [10.247, 4.506, 8.551], [1.723, 9.815, 6.944], [6.281, 4.722, 5.812], [6.855, 5.044, 7.302], [4.933, 3.802, 5.884], [8.547, 2.899, 7.22], [9.44, 5.187, 6.147], [0.447, 2.175, 7.814], [0.943, 2.064, 6.244], [4.836, 10.209, 6.842], [9.803, 7.174, 17.64], [0.548, 1.894, 10.642], [1.164, 1.491, 18.825], [3.08, 9.345, 16.97], [1.064, 6.169, 23.991], [1.059, 8.611, 24.052], [9.813, 2.223, 23.63], [2.81, 6.218, 22.032], [4.559, 6.168, 23.989], [2.811, 0.971, 22.048], [2.81, 7.464, 23.621], [9.887, 4.547, 19.431], [3.934, 2.352, 19.519], [9.81, 8.943, 22.239], [2.456, 7.415, 16.285], [6.312, 2.223, 23.63], [4.53, 10.164, 20.434], [6.352, 9.892, 19.751], [2.557, 9.124, 18.845], [2.856, 4.154, 19.148], [6.307, 6.222, 22.031], [8.2, 6.998, 17.71], [1.063, 4.805, 22.514], [2.81, 3.689, 22.233], [8.061, 8.611, 24.054], [1.061, 3.367, 24.048], [3.766, 0.597, 17.656], [9.81, 7.467, 23.622], [1.187, 0.158, 16.399], [6.232, 7.941, 19.587], [6.36, 0.985, 18.502], [10.208, 6.413, 16.264], [3.208, 3.145, 17.282], [3.23, 3.974, 14.195], [4.561, 10.057, 22.53], [8.977, 0.295, 18.07], [9.813, 6.219, 22.035], [7.982, 2.263, 17.593], [8.062, 10.059, 22.532], [6.312, 3.693, 22.235], [8.062, 0.925, 24.007], [2.811, 2.22, 23.63], [1.061, 10.057, 22.531], [9.814, 3.689, 22.231], [8.064, 4.805, 22.512], [1.064, 0.924, 24.007], [4.559, 8.609, 24.05], [9.86, 0.774, 19.917], [4.562, 0.923, 24.006], [4.738, 8.344, 17.079], [4.575, 4.971, 20.316], [6.539, 7.12, 12.247], [0.972, 10.173, 20.486], [6.312, 8.947, 22.243], [8.064, 3.368, 24.045], [6.311, 0.975, 22.048], [6.31, 7.465, 23.621], [8.2, 10.179, 20.442], [4.356, 6.444, 16.703], [8.337, 4.37, 17.589], [4.56, 4.805, 22.513], [2.81, 8.944, 22.239], [8.016, 5.085, 20.286], [9.812, 0.97, 22.049], [1.769, 5.081, 14.993], [8.059, 6.17, 23.985], [4.588, 5.049, 15.241], [2.765, 0.457, 19.756], [1.216, 4.658, 20.378], [6.018, 5.692, 17.813], [4.56, 3.366, 24.046], [1.19, 2.383, 16.944], [6.247, 5.665, 13.798], [6.26, 6.023, 19.922], [9.059, 2.584, 19.387], [3.218, 8.3, 12.688], [1.603, 2.453, 14.761], [1.943, 9.029, 13.675], [5.339, 9.793, 13.19], [10.054, 10.174, 16.819], [6.037, 2.852, 16.961], [0.631, 1.553, 13.663], [1.931, 7.269, 19.973], [4.76, 2.063, 17.89], [0.824, 3.997, 18.025], [8.384, 2.999, 12.39], [9.388, 1.438, 13.932], [3.208, 5.884, 18.284], [6.484, 1.554, 12.58], [1.177, 6.619, 15.392], [6.968, 3.641, 14.171], [4.357, 2.248, 14.38], [9.108, 9.74, 15.407], [0.788, 7.833, 14.142], [6.062, 2.198, 14.301], [10.418, 6.476, 18.951]]}, "run_times": ["melt and quench of 2 cells with the learned potential PET-MAD, 64 runs (166 atoms): 2,285 to 4,811 s each on 4 vCPUs (AMD EPYC, Intel Xeon).", "r²SCAN relaxation, 128 runs (166 atoms): 95 to 694 s each on 16 vCPUs (AMD EPYC, Intel Xeon).", "HSE06 single point, 4 runs (166 atoms): 393 to 558 s each on 16 vCPUs (AMD EPYC)."]}